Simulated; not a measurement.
{"material": "amorphous Ti₃₀Nb₂₆Ta₂₄Bi₂₀ oxide", "nominal_atomic_percent": {"Bi": 6.35, "Nb": 8.25, "O": 68.25, "Ta": 7.62, "Ti": 9.52}, "how_its_cells_were_made": "The learned potential PET-MAD-S 1.6 cooled 6 melts of about 99 atoms (starting temperature 3600 to 4400 K) at 78 to 98 K/ps, with its pressure corrected to DFT's, to 45% of their starting temperature, and then to 300 K in a few ps. VASP, in r²SCAN+rVV10 without spin, then relaxed each glass's atoms and volume at 0 K. Springs kept the hot anions from pairing. So fast a quench leaves more disorder than a real glass has, and the composition may really crystallise or unmix.", "cell": "Number 6 of 6. One cell's values scatter about the glass's.", "atoms_in_the_cell": {"Bi": 7, "Nb": 8, "O": 68, "Ta": 7, "Ti": 10}, "structure": {"method": "A learned potential's quench, last relaxed in r²SCAN+rVV10 by our DFT code.", "cubic_cell_side_angstrom": 11.114, "positions_angstrom": {"Bi": [[7.04, 5.78, 4.24], [3.15, 3.76, 1.61], [2.08, 8.96, 7.4], [10.04, 6.91, 0.45], [9.71, 7.91, 4.89], [6.29, 6.37, 9.44], [4.95, 1.31, 3.1]], "Nb": [[0.84, 4.37, 9.36], [4.73, 9.11, 4.02], [8.7, 3.94, 9.32], [3.69, 5.54, 7.4], [1.52, 10.03, 3.72], [1.66, 6.76, 3.27], [2.36, 7.09, 10.81], [8.08, 10.47, 2.92]], "O": [[1.76, 10.63, 1.63], [0.39, 8.62, 3.19], [3.95, 4.39, 5.88], [1.66, 2.26, 1.15], [9.49, 11.05, 8.89], [3.09, 2.54, 3.52], [10.44, 2.78, 2.06], [0.39, 6.42, 4.6], [5.33, 3.37, 2.48], [7.01, 3.49, 8.6], [2.84, 8.84, 0.03], [9.85, 2.6, 4.7], [1.08, 6.5, 1.55], [2.13, 0.45, 10.03], [5.01, 9.11, 1.92], [2.89, 8.18, 3.55], [2.27, 6.51, 6.34], [3.75, 6.45, 1.09], [4.59, 4.53, 8.68], [2.48, 5.05, 3.56], [9.4, 0.55, 2.32], [8.16, 5.83, 8.45], [4.83, 10.29, 10.52], [5.37, 7.29, 3.64], [0.67, 2.57, 9.59], [10.76, 0.48, 0.0], [0.82, 3.85, 5.66], [6.74, 8.32, 8.66], [7.39, 7.65, 5.72], [3.47, 10.54, 7.54], [7.31, 10.11, 7.16], [4.2, 1.94, 8.66], [6.47, 1.46, 10.14], [6.25, 7.76, 0.2], [10.22, 5.11, 10.18], [0.58, 7.54, 10.45], [5.25, 6.71, 7.3], [5.31, 3.77, 0.01], [8.97, 2.3, 10.09], [6.29, 10.16, 4.06], [9.55, 8.54, 7.47], [8.77, 6.61, 3.57], [7.98, 4.04, 3.0], [8.73, 10.35, 4.81], [0.59, 0.53, 3.55], [7.74, 2.31, 1.28], [1.96, 4.95, 10.68], [3.49, 10.59, 3.88], [8.62, 1.61, 6.72], [7.77, 4.75, 10.93], [3.14, 6.84, 9.12], [2.0, 4.46, 7.85], [2.8, 1.93, 6.02], [8.46, 8.94, 2.15], [4.06, 1.07, 1.19], [9.13, 7.93, 9.81], [0.34, 6.19, 8.22], [6.48, 5.8, 2.01], [6.78, 11.1, 1.51], [5.69, 1.01, 6.14], [7.51, 1.39, 4.05], [7.71, 10.19, 10.49], [1.34, 9.72, 5.56], [4.71, 8.89, 5.89], [0.17, 1.34, 7.36], [9.9, 6.21, 6.37], [0.74, 10.04, 8.58], [10.06, 3.82, 7.86]], "Ta": [[6.81, 3.98, 1.36], [0.23, 0.59, 9.23], [8.45, 9.49, 8.76], [3.1, 10.81, 0.26], [0.29, 1.17, 1.68], [4.04, 1.08, 7.05], [7.57, 0.48, 5.76]], "Ti": [[10.34, 2.54, 6.47], [5.26, 7.21, 1.7], [6.14, 9.66, 0.38], [8.98, 2.48, 3.13], [0.66, 5.59, 6.4], [2.59, 3.52, 4.97], [9.71, 6.82, 8.15], [6.23, 8.36, 6.82], [7.88, 1.0, 11.0], [5.47, 3.0, 9.49]]}}, "density": {"method": "The volume that VASP's r²SCAN+rVV10 gave after the learned potential's quench.", "known_error": "It was 4% from the measured density (root mean square) in 45 oxide glasses and dense films.", "g_per_cm3": 6.1}, "thermal_conductivity": {"method": "Calculated by the harmonic theory of Allen and Feldman, in r²SCAN+rVV10 without spin, by our plane-wave PAW DFT code. That relaxed the cell's atoms again at its volume, to 0.003 eV/Å, and found its force constants by perturbation theory, at 500 eV and Γ. They were interpolated to 4×4×4 wavevectors, with the long-ranged forces of the Born charges. A mode's diffusivity sums its couplings to the others by the heat flux, and we gave that sum's delta function a Gaussian's standard deviation of 1.1 meV, which is four spacings of the lower half of the modes. The modes have Bose–Einstein statistics, and the structure is frozen at every temperature. Anharmonicity, the long free paths of sound waves, any electrons' heat and a film's interfaces are left out.", "known_error": "It usually reads low, and it failed its check on films. For about 55 bulk oxide glasses at room temperature, it gave a median 0.8 of the measured value, and 0.65 to 1.1 for eight in ten. About a quarter of those were measured as diffusivities, which we multiplied by our own heat capacities. For 19 oxide and nitride films the median was 0.8 too, but that range was 0.5 to 1.6, and it predicted the changes between one laboratory's films no better than assuming none. In–Zn and In–Ga–Zn oxides read 0.45 to 0.75, and no oxide of Hf or Zr could be checked. Other temperatures are nearly unchecked, and the cold values can be much lower still, as Si₃N₄'s was at 100 K.", "at_300_k_w_per_m_k": 0.724, "along_x_y_and_z_at_300_k_w_per_m_k": [0.728, 0.712, 0.732], "by_temperature_w_per_m_k": {"100 K": 0.351, "150 K": 0.492, "200 K": 0.594, "250 K": 0.669, "300 K": 0.724, "400 K": 0.796, "500 K": 0.837, "600 K": 0.862}}, "dielectric_response": {"method": "Perturbation theory in r²SCAN+rVV10 by our DFT code, on a shifted 2×2×2 mesh, with the ions' part from the harmonic modes at Γ. One soft mode can dominate that part in a cell.", "known_error": "These weren't themselves checked against measurements. In 356 oxide cells both constants were a median 2% above those of a method in VASP, whose static constant erred by about 25% against measured oxides. That one was 1.6 to 1.8 times too high for five of nine films with much La or Zr, and only 0.4 to 0.6 of the four highest measured constants, those of Nb₂O₅, SrTa₂O₆, LaLuO₃ and a bismuth borate.", "electronic_dielectric_constant": 4.9, "static_dielectric_constant": 25.9, "mean_born_charges_e": {"Bi": 4.51, "Nb": 6.09, "O": -2.58, "Ta": 6.44, "Ti": 5.03}}, "run_times": ["r²SCAN+rVV10 relaxation, perturbation theory with a field and Allen–Feldman sums in our DFT code (100 atoms): 619 s on 16 vCPUs (AMD EPYC)."]}